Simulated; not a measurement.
{"formula": "Li4UO5", "space_group": "I4/m", "property": "point defect", "of": {"defect": "interstitial Li"}, "method": {"name": "HSE06 supercell at one k-point, with the atoms held where r²SCAN left them after a search in PBEsol, and corrected for its size", "program": "VASP 6.6.1, with our DFT code for the band gap and the permittivities, and pydefect 0.10.1 for the correction"}, "notes": ["Charges from +1 to −1 were calculated, in a supercell of 80 atoms whose images lie 9.5 Å apart. There, at one mean-value k-point, away from Γ, VASP relaxed six defect structures with PBEsol, and then, with r²SCAN, the best at each charge that the defect held. A relaxation stops, often at its first step in the second functional, once it is predicted to gain under 4 meV more in the first or 8 meV in the second, and that gain is counted. One that runs out of steps may have up to 50 meV left. The size correction (after Kumagai and Oba) uses a static permittivity of 13 to 22 by axis.", "Only its likeliest places were calculated, so a lower one may have been missed. Only the nearest neighbours are listed, so longer bonds may be left out.", "The remaining notes are on the crystal's structure and ground state.", "Where empty 5f levels set the gap, that in r²SCAN can be far narrower than a hybrid functional's, and we haven't tested it against measurement.", "With spin–orbit coupling a gap in r²SCAN is usually too narrow, so it needn't be nearer the real one than the gap without."], "caution": "Some of these results are doubtful; see the notes after them.", "values": {"host_band_gap_eV": 4.03, "stable_charges": [1, 0], "transition_levels": [{"charges": "+1/0", "above_valence_band_eV": 3.32, "below_conduction_band_eV": 0.71}]}, "structure": {"cell": {"a": 6.689, "c": 4.44}, "sites": [["Li", "8h", 0.1854, 0.4191, 0], ["U", "2a", 0, 0, 0], ["O", "2b", 0, 0, 0.5], ["O", "8h", 0.0868, 0.7112, 0]], "relaxed_in": "r²SCAN", "starting_structure": "a calculated one from the Materials Project"}, "ground_state": {"method": "r²SCAN", "program": "our DFT code", "energy_above_hull_meV_per_atom": 0, "magnetic_order": "none"}, "notes_on_the_results": {"notes": ["VASP then ran HSE06 on two of the defect's structures and on the perfect cell, with the atoms held. Those are the states that were stable in r²SCAN or might become so, and the hybrid hasn't tested any other charge. The valence-band top is the perfect cell's highest level, moved by r²SCAN's step from its k-point to the true top, and the gap of 4.0 eV is HSE06's by our DFT code. These values leave out spin–orbit coupling, which narrows the ground state's gap by 0.42 eV.", "As the Fermi level rises through the gap, the defect's charge goes from +1 to 0. (+1/0) lies 3.32 eV above the valence-band top and 0.71 eV below the conduction-band bottom. No negative state was found to be stable in the gap.", "Counting from the valence-band top, the study from r²SCAN's energies, in the same gap, has (+1/0) at 2.90 eV.", "At a charge of +1, it has 4 O at 1.87 Å and 4 Li at 2.19 Å. At a charge of 0, with one unpaired electron and 89% of the atoms' spin on one U, it has 4 O at 1.86 Å and 4 Li at 2.18 Å.", "At a charge of 0, HSE06 leaves a force of 2.1 eV/Å, net of any in the perfect cell, on an atom, so that state might gain up to some tenths of an eV by relaxing.", "Much of the conduction-band bottom lies on U, whose 5f levels r²SCAN misplaces, so the defect's levels are less sure than usual.", "HSE06 often makes so wide a gap too narrow, by a few tenths of an eV or, in the widest, by over 2 eV, so levels may lie further from one edge or both than is given, and one just inside the true gap may be missed.", "The remaining notes are on the crystal's structure and ground state.", "Learned potentials relaxed some other structures of this formula and put them higher, and DFT didn't calculate them, so one may still be lower."], "on_the_method": {"known_error": "This sort of defect wasn't checked systematically, but donors' levels deeper than 0.1 eV were 0.3 eV from measured ones on average, and anion vacancies' 0.5 eV."}}, "run_times": {"this_property": ["Our DFT code, r²SCAN single point (10 atoms, 96 k-points): 4 s on 4 vCPUs (AMD EPYC).", "Our DFT code, HSE06 single point with band energies (10 atoms, 5×5×5 k-mesh, bands at 5 k-points): 42 s on 16 vCPUs (AMD EPYC).", "Our DFT code, r²SCAN single point with band energies (10 atoms, 7×7×7 k-mesh, bands at 4 k-points): 9 s on 4 vCPUs (AMD EPYC).", "Our DFT code, r²SCAN DFPT Γ-point phonons, permittivity and Born charges with their ground state (10 atoms, 160 k-points, 640-point k-mesh for the field's response in a reduced basis, 1,024-point k-mesh for the sum of the electric susceptibility): 1.9 min on 16 vCPUs (AMD EPYC).", "pydefect, finite-size charge corrections, 7 runs: 2 to 4 s each on 4 vCPUs, summing to 16 s.", "Its runs, timed or not, include those on the perfect crystal, and the semilocal search for the defect's structures."]}}